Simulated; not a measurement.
{"formula": "C16H16BrNO5", "space_group": "P2_1", "property": "orbital make-up of the electronic states", "method": {"name": "r²SCAN+rVV10, with Löwdin's projections of the states", "program": "our DFT code", "known_error": "In our tests on 61 crystals, our DFT code and VASP agreed within 0.05 eV on a centre and 1 point on a share nine times in ten, but another choice of orbitals often changes a share by 10 to 60% of itself, and typically moves a centre by 0.1 eV, or by 0.3 for an early metal's d and 0.7 for a metal's p."}, "notes": ["Our DFT code projects the states on free atoms' orbitals, made orthogonal by Löwdin's method, and our own script averages over energy, so counts and shares are approximate.", "A shell's centre is the mean energy of the middle 80% of its filled states, over all its element's atoms, and its marks are the means around their 10% and 90% points. Its count includes its share of the bonds, so a formally empty shell has one too.", "Energies are from the valence-band top, and states are counted down to −12 eV. A shell may have gaps between its marks, so its centre is a mean and needn't be a level. Weight in a distant band can pull a mark far out, and the centre too.", "The shares of the highest filled and the lowest empty state are means over any states that are degenerate with them. Those within 0.3 eV can differ, since a flatter band nearby can outweigh that state.", "The rest of the states lies in shells that aren't named, such as most elements' outer s, or in no orbital, as between the atoms.", "These states are calculated without spin–orbit coupling, which would split Br 4p.", "The remaining notes are on the crystal's structure and ground state.", "In a crystal of molecules, the gap in r²SCAN+rVV10 was typically 35 to 45% narrower than by G₀W₀ in our tests."], "caution": "Some of these results are doubtful; see the notes after them.", "structure": {"cell": {"a": 7.706, "b": 7.866, "c": 12.375, "beta": 100.45}, "sites": [["C", "2a", 0.0321, 0, 0.1271], ["C", "2a", 0.0503, 0.0818, 0.2276], ["C", "2a", 0.1305, 0.5166, 0.216], ["C", "2a", 0.1771, 0.9507, 0.0829], ["C", "2a", 0.2191, 0.1141, 0.2855], ["C", "2a", 0.2562, 0.6482, 0.507], ["C", "2a", 0.2597, 0.6334, 0.3835], ["C", "2a", 0.2669, 0.0415, 0.6693], ["C", "2a", 0.3051, 0.8753, 0.6302], ["C", "2a", 0.3445, 0.9841, 0.1423], ["C", "2a", 0.3415, 0.0502, 0.79], ["C", "2a", 0.3681, 0.065, 0.2442], ["C", "2a", 0.3895, 0.7772, 0.7128], ["C", "2a", 0.4063, 0.8677, 0.8207], ["C", "2a", 0.4248, 0.5685, 0.5705], ["C", "2a", 0.446, 0.5995, 0.6947], ["H", "2a", 0.0285, 0.4241, 0.1863], ["H", "2a", 0.0638, 0.619, 0.7382], ["H", "2a", 0.0986, 0.6415, 0.1796], ["H", "2a", -0.0026, 0.6066, 0.4879], ["H", "2a", 0.1599, 0.8845, 0.0049], ["H", "2a", 0.1176, 0.3878, 0.612], ["H", "2a", 0.2566, 0.4738, 0.1985], ["H", "2a", 0.2312, 0.1776, 0.3643], ["H", "2a", 0.2438, 0.0967, 0.8367], ["H", "2a", 0.3248, 0.8045, 0.8729], ["H", "2a", 0.3594, 0.5111, 0.7286], ["H", "2a", 0.4247, 0.4322, 0.5538], ["H", "2a", 0.4592, 0.9437, 0.1095], ["H", "2a", 0.4502, 0.1418, 0.8026], ["H", "2a", 0.4588, 0.3638, 0.1327], ["H", "2a", 0.4659, 0.1243, 0.4623], ["O", "2a", 0.1102, 0.5755, 0.5391], ["O", "2a", 0.1387, 0.526, 0.3329], ["O", "2a", 0.151, 0.2987, 0.6676], ["O", "2a", 0.2541, 0.8306, 0.5237], ["O", "2a", 0.3656, 0.708, 0.3403], ["N", "2a", 0.1815, 0.1555, 0.6072], ["Br", "2a", 0.1982, 0.4496, 0.9518]], "relaxed_in": "r²SCAN+rVV10", "starting_structure": "a measured one from the Crystallography Open Database"}, "values": {"filled_shells": {"C 2p": {"electrons_per_atom": 2.6, "centre_eV": -5.32, "lower_mark_eV": -9.4, "upper_mark_eV": -1.7}, "H 1s": {"electrons_per_atom": 0.6, "centre_eV": -5.86, "lower_mark_eV": -10.0, "upper_mark_eV": -3.2}, "O 2p": {"electrons_per_atom": 4.4, "centre_eV": -4.71, "lower_mark_eV": -8.9, "upper_mark_eV": -1.5}, "N 2p": {"electrons_per_atom": 3.3, "centre_eV": -4.52, "lower_mark_eV": -8.6, "upper_mark_eV": -0.8}, "Br 4p": {"electrons_per_atom": 5.0, "centre_eV": -2.98, "lower_mark_eV": -6.1, "upper_mark_eV": -1.5}}, "shares_within_0.3_eV_of_the_valence_band_top_percent": {"C 2p": 47, "O 2p": 28, "N 2p": 16, "H 1s": 7, "the rest": 2}, "shares_within_0.3_eV_of_the_conduction_band_bottom_percent": {"C 2p": 61, "N 2p": 20, "H 1s": 8, "O 2p": 6, "the rest": 6}, "shares_of_the_highest_filled_state_percent": {"C 2p": 46, "O 2p": 29, "N 2p": 16, "H 1s": 7, "the rest": 2}, "shares_of_the_lowest_empty_state_percent": {"C 2p": 61, "N 2p": 18, "H 1s": 8, "O 2p": 6, "the rest": 6}}, "ground_state": {"method": "r²SCAN+rVV10", "program": "our DFT code", "energy_above_hull_meV_per_atom": 293, "magnetic_order": "none"}, "notes_on_the_results": {"notes": ["What a shell has below the lowest energy that is counted, as in the 2s bands of N, O and F, is left out, so its count can be short. That limit may run through a band here, so the marks and centres of H 1s may depend on it.", "The remaining notes are on the crystal's structure and ground state.", "Its volume ends 6% smaller than in the measured structure from which it began. The calculation leaves out thermal and zero-point expansion."]}, "run_times": {"this_property": ["Our DFT code, r²SCAN+rVV10 single point with density of states (78 atoms, 48 k-points, 280-point k-mesh for the density of states): 9.1 min on 16 vCPUs (Intel Xeon)."]}}